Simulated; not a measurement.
{"title": "H* + H* → H₂(g), with both atoms from the first of two neighbouring top atoms that aren't dimerised (SiH–H and SiH–H) on H-covered Si(001)-2×1, strained by +1.5% in its plane", "sort": "recombinative desorption", "process": "epitaxy on Si from the vapour, or its doping, pretreatment or contamination", "equation": "H* + H* → H₂(g)", "surface": "H-covered Si(001)-2×1, strained by +1.5% in its plane: rows of dimers, of which one in eight is opened into two units like those of the dihydride. Each dangling bond bears H. The site is two neighbouring top atoms that aren't dimerised (Si and Si), which each bear H. Each also has an outer H. In this step both atoms leave the first. A later move of H from the second, which would give a monohydride dimer, wasn't sought. In the equation, * marks a group on the surface.", "series": [{"series": "recombinative desorption, as the site changes (reaction: H* + H* → H₂(g); crystal: Si; face: (001)-2×1; cover of the other sites: H; strain: strained by +1.5% in its plane)", "what_changes": "the site", "here": "with both atoms from the first of two neighbouring top atoms that aren't dimerised (SiH–H and SiH–H)"}, {"series": "recombinative desorption, as the strain changes (reaction: H* + H* → H₂(g); crystal: Si; face: (001)-2×1; cover of the other sites: H; with both atoms from the first of two neighbouring top atoms that aren't dimerised (SiH–H and SiH–H))", "what_changes": "the strain", "here": "strained by +1.5% in its plane"}, {"series": "recombinative desorption, as the reaction changes (crystal: Si; face: (001)-2×1; cover of the other sites: H; site: two neighbouring top atoms that aren't dimerised, of which only the first reacts; strain: strained by +1.5% in its plane)", "what_changes": "the reaction", "here": "H* + H* → H₂(g), with both atoms from the first of two neighbouring top atoms that aren't dimerised (SiH–H and SiH–H)"}, {"series": "recombinative desorption, as the crystal changes (reaction: H* + H* → H₂(g); face: (001)-2×1; cover of the other sites: H; site: two neighbouring top atoms that aren't dimerised, of which only the first reacts; strain: strained by +1.5% in its plane)", "what_changes": "the crystal", "here": "Si, with both atoms from the first of two neighbouring top atoms that aren't dimerised (SiH–H and SiH–H)"}], "method": {"slab": "The slab has 7 atomic layers, and was built, before its strain, at the bulk's r²SCAN+rVV10 lattice constants. Its lowest two layers are held, as is the underside's ending of H. The top's reconstruction and cover were chosen, and weren't tested against others. For this record DFT relaxed all but the 64 held atoms of the slab's 162 (Si₁₁₂H₅₀), in a periodic cell of 15.61 by 15.61 Å at 90° (2.44 nm²) that is 27.5 Å high.", "dft": "Plane-wave PAW DFT in our DFT code, with a cutoff of 510 eV (around which the plane waves fade out), the single k-point (0.25, 0.25), Gaussian smearing of 0.02 eV and a dipole correction. Each gas is one molecule in a box, at the same cutoff. Structures were converged on r²SCAN+rVV10's own forces, to 0.03 eV/Å unless a doubt says otherwise, by our optimiser, in which a learned potential only chooses the next point. Each energy is then a single point with a search for lower electronic states, magnetic ones included. The values in HSE06-D3(BJ), rev-vdW-DF2, RPBE and ωB97M-V are such single points on r²SCAN+rVV10's structures, and not those methods' own minima or saddles. RPBE has no dispersion term, so can put a state that dispersion binds, as it does a large adsorbed molecule, far too high.", "search": "Paths were searched with the potential PET-MAD (PET-MAD-S 1.6, learned from r²SCAN without spin), with D3(BJ) added. From 1 choice of reacting atoms it relaxed 102 poses with the bonds half made, tried to climb from 8 of them to saddles, and drove the bonds from 10 other starts, and found 18 paths, repeats included. 2 of the lowest paths were then tried in DFT. The record gives one that runs downhill from the gas if there is one, and otherwise the lowest, preferring those without side reactions. Each saddle has a negative curvature in DFT, and was followed down on both sides. A lower path, or another reaction altogether, may exist.", "clusters": "A value “on a cluster” is the slab's in ωB97M-V, plus the named method's less ωB97M-V's on H12Si4, which is cut from each structure around the reacting atoms, with H on its 8 cut bonds. A gas is its own cluster. Those runs are our DFT code's, all-electron and scalar-relativistic, with the functionals in x2c-TZVPPall with added diffuse functions, and with no counterpoise correction. CCSD(T) is on restricted Hartree–Fock orbitals, with a frozen core and frozen natural orbitals, in x2c-TZVPPall, and MP2 adds the step to x2c-QZVPPall with diffuse functions, without extrapolating. Whatever the cluster leaves out, such as most of a molecule's binding by dispersion, stays the hybrid's. As a test of the cut, the change from r²SCAN+rVV10 to ωB97M-V in the barrier differs by 0.02 eV between cluster and slab, or 1% of that value.", "zero_point_terms": "They are harmonic, from the vibrations of 7 atoms at and around the reacting bonds, with all the others held. Each is for r²SCAN+rVV10's own states, and needn't suit a method whose value is between others.", "warnings": "The optimiser's points go through the program's interface for dynamics, which can warn of a trajectory's energy whenever the search jumps to an unrelated structure. A real change of electronic state at a given structure shows against its single point, and is then listed as a doubt."}, "known_errors": ["This sort of step missed our check against measurements. Against 6 measured barriers to the desorption of H₂ from Si, Ge and diamond, and of HCl and HBr from Ge, with zero-point terms added and the lowest of our mechanisms for each, r²SCAN+rVV10 was off by 0.33 eV on average (15% of their mean size), and too high in 4. On the same structures the error was 0.34 eV (15%) in HSE06-D3(BJ), 0.43 eV (19%) in rev-vdW-DF2, 0.49 eV (21%) in RPBE. Of 8 differences over 0.3 eV between those cases, r²SCAN+rVV10 had the right sign in 8, and was off by 0.63 eV (39%) on average. Most of the references rest on desorption peaks with an assumed prefactor, and are uncertain by about 15%. The largest misses, on diamond, are each for one mechanism. ", "In 94 random steps of this kind, a second search with two to four times the tries found a path more than 0.1 eV lower, or one with no barrier, in 6, where barriers averaged 1.0 eV. Six slower ones hadn't ended, and neither search can find a mechanism that wasn't among its routes.", "On our structures, mostly of non-metals, VASP's single points repeated 133 of r²SCAN+rVV10's barriers to 0.008 eV on average (1% of their mean size), and 159 reaction energies to 0.012 eV (1%). A finer k-mesh moved such values by under 0.01 eV on average (under 1%), and by 0.17 eV at most.", "Energies are electronic ones, extrapolated to no smearing, with no zero-point, thermal or entropy terms and no spin–orbit coupling. They hold for this slab and coverage, and the slab's size wasn't varied for this case."], "doubts": ["Some of these results are doubtful; see the notes after them."], "reacting_bonds": {"site_and_mechanism": "both atoms leave one Si atom", "bonds_to_form": ["H145–H161"], "bonds_to_break": ["Si11–H145", "Si11–H161"]}, "outcome": "Two saddles were found on the path.", "values": [{"quantity": "barrier", "definition": "The energy of saddle 2 less that of the surface before the step. It's the path's largest rise from a minimum to a later saddle. In CCSD(T) on a cluster, HSE06-D3(BJ), rev-vdW-DF2, RPBE and ωB97M-V, another of the path's saddles or minima gives a larger value, which is the one given.", "eV": {"r²SCAN+rVV10": 1.97, "CCSD(T) on a cluster": 2.12, "HSE06-D3(BJ)": 1.99, "rev-vdW-DF2": 1.86, "RPBE": 1.9, "ωB97M-V": 2.05}, "agreement": "The slab's 4 methods with dispersion span 0.19 eV, or 10% of r²SCAN+rVV10's value.", "zero_point_term_to_add_eV": {"r²SCAN+rVV10": -0.07}}, {"quantity": "reverse barrier", "definition": "The energy of saddle 2 less that of the path's end. It's the largest such rise on the way back from the path's end. In CCSD(T) on a cluster, HSE06-D3(BJ), rev-vdW-DF2, RPBE and ωB97M-V, another of the path's saddles or minima gives a larger value, which is the one given.", "eV": {"r²SCAN+rVV10": 0.05, "CCSD(T) on a cluster": 0.01, "HSE06-D3(BJ)": 0.14, "rev-vdW-DF2": 0.14, "RPBE": 0.13, "ωB97M-V": 0.01}, "agreement": "The slab's 4 methods with dispersion span 0.13 eV.", "zero_point_term_to_add_eV": {"r²SCAN+rVV10": 0.02}}, {"quantity": "reaction energy", "definition": "The energy of the products apart less that of the surface before the step. It's negative where the step releases energy. The surface after was relaxed from this path's end, and may not be in its lowest form.", "eV": {"r²SCAN+rVV10": 1.79, "CCSD(T) on a cluster": 1.95, "HSE06-D3(BJ)": 1.79, "rev-vdW-DF2": 1.56, "RPBE": 1.39, "ωB97M-V": 1.94}, "agreement": "The slab's 4 methods with dispersion agree on the sign, and span 0.38 eV, or 21% of r²SCAN+rVV10's value. RPBE, without dispersion, has the same sign as r²SCAN+rVV10.", "zero_point_term_to_add_eV": {"r²SCAN+rVV10": -0.19}}, {"quantity": "reaction energy before anything leaves", "definition": "The energy of the path's end less that of the surface before the step.", "eV": {"r²SCAN+rVV10": 1.93, "CCSD(T) on a cluster": 2.12, "HSE06-D3(BJ)": 1.85, "rev-vdW-DF2": 1.72, "RPBE": 1.77, "ωB97M-V": 2.04}, "agreement": "The slab's 4 methods with dispersion agree on the sign, and span 0.32 eV, or 17% of r²SCAN+rVV10's value. RPBE, without dispersion, has the same sign as r²SCAN+rVV10.", "zero_point_term_to_add_eV": {"r²SCAN+rVV10": -0.09}}, {"quantity": "desorption energy of what leaves", "definition": "The energy of the products apart less that of the path's end. It includes the surface's relaxation afterwards, and no barrier to it was searched for.", "eV": {"r²SCAN+rVV10": -0.14, "CCSD(T) on a cluster": -0.17, "HSE06-D3(BJ)": -0.06, "rev-vdW-DF2": -0.16, "RPBE": -0.38, "ωB97M-V": -0.11}, "agreement": "The slab's 4 methods with dispersion agree on the sign, and span 0.10 eV, or 71% of r²SCAN+rVV10's value. RPBE, without dispersion, has the same sign as r²SCAN+rVV10.", "zero_point_term_to_add_eV": {"r²SCAN+rVV10": -0.1}}], "notes": ["No rate is given, since the barrier or the vibrations that were calculated don't support one.", "HSE06-D3(BJ)'s values are less sure, since the program warned of saddle 2 (dispersion reference change)."], "states": {"about": "All of these are r²SCAN+rVV10's, unless a key names another method. An atom's number is its place in the cell, and a bonded neighbour is any atom within about 1.3 times the sum of the covalent radii, which at a saddle can be a mere contact. Energies count from the surface before the step, with any arriving gas far away. An imaginary wavenumber is from DFT's curvature along a direction that the optimiser's model gave, so its size is a lower limit. Stiff vibrations are the harmonic ones above 1300 cm⁻¹, of the atoms around the reacting bonds alone. Bader's charges are left out where their basins were doubtful, and on a slab with covalent bonds between like atoms, where their signs can mislead. Löwdin's are on another scale, and are too positive by the electrons that their orbitals miss, as their mean shows. A slab's gap and edges are those of the whole thin slab at its k-points, surface states and underside included, so they aren't the material's own. Those points omit Γ, so they can overstate even the slab's gap, and serve only to compare states. Where a molecule has no bound empty level, its LUMO is a state of its box. The dipole is the whole cell's, and is positive where its positive end is on top.", "in_order": [{"state": "the surface before the step", "is": "a minimum", "energy_eV": 0.0, "lengths_Å": {"H145–H161": 2.4, "Si11–H145": 1.49, "Si11–H161": 1.49}, "stiff_vibrations_per_cm": [2122, 2158, 2163, 2201], "bonded_neighbours_Å": {"Si11": "H161 1.49, H145 1.49, Si27 2.36, Si23 2.36", "H145": "Si11 1.49", "H161": "Si11 1.49"}, "loewdin_charges_e": {"Si11": 0.27, "H145": -0.07, "H161": -0.06, "mean of all atoms": 0.04}, "gap_eV": {"r²SCAN+rVV10": 1.83, "HSE06-D3(BJ)": 2.29}, "band_edges_from_the_vacuum_eV": {"r²SCAN+rVV10": {"highest_filled": -5.42, "lowest_empty": -3.59}, "HSE06-D3(BJ)": {"highest_filled": -5.67, "lowest_empty": -3.38}}, "dipole_e_Å": 0.18}, {"state": "the path's start", "is": "a minimum", "energy_eV": 0.0, "lengths_Å": {"H145–H161": 2.4, "Si11–H145": 1.49, "Si11–H161": 1.49}}, {"state": "saddle 1", "is": "a saddle", "energy_eV": 1.97, "lengths_Å": {"H145–H161": 1.0, "Si11–H145": 1.67, "Si11–H161": 1.59}, "angles_deg": {"Si11–H145–H161": 67, "Si11–H161–H145": 77}, "imaginary_wavenumber_per_cm": 540, "stiff_vibrations_per_cm": [1678, 1957, 2118, 2144], "bonded_neighbours_Å": {"Si11": "H161 1.59, H145 1.67, Si27 2.38, Si23 2.38", "H145": "Si11 1.67", "H161": "Si11 1.59"}, "loewdin_charges_e": {"Si11": -0.02, "H145": 0.1, "H161": 0.09, "mean of all atoms": 0.04}, "gap_eV": {"r²SCAN+rVV10": 1.81, "HSE06-D3(BJ)": 2.27}, "dipole_e_Å": 0.18}, {"state": "intermediate 1", "is": "a minimum", "energy_eV": 1.96, "lengths_Å": {"H145–H161": 0.9, "Si11–H145": 1.74, "Si11–H161": 1.65}}, {"state": "saddle 2", "is": "a saddle", "energy_eV": 1.97, "lengths_Å": {"H145–H161": 0.85, "Si11–H145": 1.82, "Si11–H161": 1.71}, "angles_deg": {"Si11–H145–H161": 69, "Si11–H161–H145": 84}, "imaginary_wavenumber_per_cm": 70, "stiff_vibrations_per_cm": [1369, 2005, 2129, 2797], "bonded_neighbours_Å": {"Si11": "H161 1.71, H145 1.82, Si23 2.41, Si27 2.41", "H145": "H161 0.85, Si11 1.82", "H161": "H145 0.85, Si11 1.71"}, "loewdin_charges_e": {"Si11": 0.01, "H145": 0.1, "H161": 0.11, "mean of all atoms": 0.04}, "gap_eV": {"r²SCAN+rVV10": 1.77, "HSE06-D3(BJ)": 2.22}, "dipole_e_Å": 0.16}, {"state": "the path's end", "is": "a minimum", "energy_eV": 1.93, "lengths_Å": {"H145–H161": 0.77, "Si11–H145": 2.39, "Si11–H161": 2.04}, "stiff_vibrations_per_cm": [1669, 2132, 3839], "bonded_neighbours_Å": {"Si11": "H162 1.81, Si27 2.43, Si23 2.43", "H145": "H161 0.77", "H161": "H145 0.77"}, "loewdin_charges_e": {"Si11": 0.02, "H145": 0.04, "H161": 0.07, "mean of all atoms": 0.04}, "gap_eV": {"r²SCAN+rVV10": 1.62, "HSE06-D3(BJ)": 2.06}, "dipole_e_Å": 0.16, "other_bonds_since_the_reactants": "Si11–H162 formed"}, {"state": "the surface after the step", "is": "a minimum", "stiff_vibrations_per_cm": [1596, 2131], "bonded_neighbours_Å": {"Si11": "H162 1.73, Si23 2.41, Si27 2.41"}, "loewdin_charges_e": {"Si11": 0.02, "mean of all atoms": 0.04}, "gap_eV": {"r²SCAN+rVV10": 1.56, "HSE06-D3(BJ)": 2.0}, "band_edges_from_the_vacuum_eV": {"r²SCAN+rVV10": {"highest_filled": -5.2, "lowest_empty": -3.64}, "HSE06-D3(BJ)": {"highest_filled": -5.43, "lowest_empty": -3.43}}, "dipole_e_Å": 0.12, "other_bonds_since_the_reactants": "Si11–H162 formed"}, {"state": "the leaving gas", "is": "a molecule of H₂", "lengths_Å": {"H145–H161": 0.74}, "stiff_vibrations_per_cm": [4432], "bonded_neighbours_Å": {"H145": "H161 0.74", "H161": "H145 0.74"}, "loewdin_charges_e": {"H145": 0.04, "H161": 0.04, "mean of all atoms": 0.04}, "homo_lumo_gap_eV": {"r²SCAN+rVV10": 10.91, "HSE06-D3(BJ)": 11.49}}]}, "structures": {"about": "Positions in Å of the reacting groups and the atoms that hold them, with the vacuum along +z. The slab is periodic in its plane, so two bonded atoms may be printed a cell apart. The minima and saddles are r²SCAN+rVV10's.", "the path's start": "Si11 7.68 7.80 15.00; Si23 7.87 5.84 13.69; Si27 7.87 9.76 13.69; H145 6.29 7.80 15.56; H161 8.61 7.80 16.15; H162 10.85 7.80 16.14", "saddle 1": "Si11 8.04 7.80 15.06; Si23 7.86 5.86 13.70; Si27 7.86 9.75 13.70; H145 6.37 7.80 14.90; H161 6.67 7.80 15.86; H162 10.85 7.80 16.14", "saddle 2": "Si11 7.94 7.80 15.19; Si23 7.87 5.89 13.72; Si27 7.87 9.71 13.72; H145 6.18 7.80 14.73; H161 6.28 7.80 15.58; H162 10.33 7.80 15.76", "the path's end": "Si11 8.10 7.80 15.24; Si23 7.91 5.92 13.73; Si27 7.91 9.69 13.73; H145 5.73 7.80 14.98; H161 6.10 7.80 15.66; H162 9.90 7.80 15.36"}, "notes_on_the_results": {"doubts": ["The products apart lie below the path's end, so the surface or the molecule has rearranged, and the desorption energy is no plain binding energy."]}, "run_times": ["relaxations with the learned potential PET-MAD and D3(BJ) (162 atoms): 18 s on 8 vCPUs (AMD EPYC).", "search for the step's paths with the learned potential PET-MAD and D3(BJ) (162 atoms): 2,646 s on 16 vCPUs (AMD EPYC).", "r²SCAN+rVV10 relaxation in our DFT code, with the learned potential PET-MAD choosing the steps, 2 runs (160 to 162 atoms): 54 to 74 s each on 16 vCPUs (AMD EPYC).", "r²SCAN+rVV10 single point in our DFT code, with a search for lower electronic states, 8 runs (160 to 162 atoms): 148 to 577 s each on 16 vCPUs (AMD EPYC, Intel Xeon).", "r²SCAN+rVV10 search for saddles and their ends in our DFT code, with the learned potential PET-MAD choosing the steps (162 atoms): 1,748 s on 16 vCPUs (AMD EPYC).", "r²SCAN+rVV10 relaxation of a molecule in our DFT code, with the learned potential PET-MAD choosing the steps (2 atoms): 27 s on 8 vCPUs (AMD EPYC).", "r²SCAN+rVV10 single point of a molecule in our DFT code, with a search for lower electronic states (2 atoms): 24 s on 8 vCPUs (AMD EPYC).", "rev-vdW-DF2 single point of a molecule in our DFT code, with a search for lower electronic states (2 atoms): 15 s on 8 vCPUs (AMD EPYC).", "RPBE single point of a molecule in our DFT code, with a search for lower electronic states (2 atoms): 8 s on 8 vCPUs (Intel Xeon).", "HSE06-D3(BJ) single point of a molecule in our DFT code, with a search for lower electronic states (2 atoms): 10 s on 8 vCPUs (Intel Xeon).", "ωB97M-V single point of a molecule in our DFT code, with a search for lower electronic states (2 atoms): 32 s on 8 vCPUs (AMD EPYC).", "rev-vdW-DF2 single point in our DFT code, with a search for lower electronic states (162 atoms): 94 s on 16 vCPUs (AMD EPYC).", "RPBE single point in our DFT code, with a search for lower electronic states (162 atoms): 65 s on 16 vCPUs (AMD EPYC).", "HSE06-D3(BJ) single point in our DFT code, with a search for lower electronic states (162 atoms): 20 s on one H200.", "ωB97M-V single point in our DFT code, with a search for lower electronic states (162 atoms): 70 s on one H200.", "rev-vdW-DF2 single points on 4 structures in our DFT code, with a search for lower electronic states (162 atoms): 451 s on 16 vCPUs (AMD EPYC).", "RPBE single points on 4 structures in our DFT code, with a search for lower electronic states (162 atoms): 302 s on 16 vCPUs (AMD EPYC).", "HSE06-D3(BJ) single points on 4 structures in our DFT code, with a search for lower electronic states (162 atoms): 84 s on one H200.", "ωB97M-V single points on 4 structures in our DFT code, with a search for lower electronic states (162 atoms): 296 s on one H200.", "r²SCAN+rVV10 force constants by finite differences in our DFT code, 5 runs (160 to 162 atoms): 635 to 1,177 s each on 16 vCPUs (Intel Xeon).", "r²SCAN+rVV10 force constants by finite differences in our DFT code (2 atoms): 26 s on 8 vCPUs (AMD EPYC).", "single points of a molecule or a capped cluster in HSE06-D3(BJ), ωB97M-V, r²SCAN+rVV10, in a triple-zeta basis, in our DFT code, 6 runs (2 to 16 atoms): 6 to 9 s each on 8 vCPUs (AMD EPYC, Intel Xeon).", "CCSD(T) of a molecule or a capped cluster in a triple-zeta basis, with MP2 in a quadruple-zeta one, in our DFT code, 6 runs (2 to 16 atoms): 5 to 122 s each on 8 vCPUs (AMD EPYC, Intel Xeon)."]}